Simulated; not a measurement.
{"formula": "Ta2NbMn3", "space_group": "P4/mmm", "property": "electric field gradients and quadrupole couplings", "method": {"name": "r²SCAN", "program": "dft", "known_error": "In our tests on 74 crystals, 83 quadrupole couplings of various elements lay typically 10% from the measured ones, and within 25% four times in five, though small ones can be far off."}, "notes": ["The gradients are for atoms at rest. Vzz is the tensor's principal value of largest size. A coupling is the size of eQVzz/h, for the isotope's tabulated quadrupole moment Q (Stone, IAEA, INDC(NDS)-0833, 2021). A site's number counts its element's sites in the structure's order.", "Spin–orbit coupling is left out, which can move the gradients at and beside Ta. In our tests it moved some heavy elements' by next to nothing, and Bi's in Bi₂Se₃ by over half."], "caution": "Some of these results are doubtful; see the notes after them.", "values": {"sites": {"Ta": {"Vzz_1e21_V_per_m2": 0.26, "asymmetry": 0.0, "isotope": "181Ta", "quadrupole_coupling_size_MHz": 20.0, "highest_NQR_line_MHz": 4.3}, "Nb": {"Vzz_1e21_V_per_m2": -0.25, "asymmetry": 0.0, "Vzz_axis": "along c", "isotope": "93Nb", "quadrupole_coupling_size_MHz": 1.91, "highest_NQR_line_MHz": 0.318}, "Mn1": {"Vzz_1e21_V_per_m2": 0.03}, "Mn2": {"Vzz_1e21_V_per_m2": 0.08, "asymmetry": 0.0, "isotope": "55Mn", "quadrupole_coupling_size_MHz": 0.621, "highest_NQR_line_MHz": 0.186}}}, "structure": {"cell": {"a": 3.046, "c": 9.148}, "sites": [["Ta", "2g", 0, 0, 0.3335], ["Nb", "1a", 0, 0, 0], ["Mn", "1d", 0.5, 0.5, 0.5], ["Mn", "2h", 0.5, 0.5, 0.1671]], "relaxed_in": "r²SCAN", "starting_structure": "a calculated one from the Alexandria database"}, "ground_state": {"method": "r²SCAN", "program": "dft", "energy_above_hull_meV_per_atom": 17, "magnetic_order": "none"}, "notes_on_the_results": {"notes": ["At Nb, a coarser mesh of k-points changes the gradient by 7%.", "By Löwdin's projections, Nb's d orbitals hold 4.36 electrons, and dxy + dx²−y² − (dxz + dyz)/2 − dz² is +0.01, with z along the axis of Vzz. These counts move charge from anions to cations, so they compare only between sites with like neighbours, and to about 0.03 electron. A positive imbalance makes Vzz more positive, but uneven p orbitals, which aren't counted, often outweigh it.", "At Ta, Mn1 and Mn2, a coarser mesh of k-points may change the gradient by up to a quarter, or by 0.04 × 10²¹ V/m² where it is small.", "At Mn1 the asymmetry comes out as 0.00, and 55Mn's coupling and highest NQR line as 0.231 and 0.069 MHz. Only Vzz is given as a value, and it shows only that the gradient is near zero, since in a metal so small a one may be mostly the k-mesh's noise."]}, "run_times": {"this_property": ["r²SCAN single point with electric field gradients (6 atoms, 4,704 k-points): 13 s on 16 vCPUs (AMD EPYC).", "r²SCAN single point with electric field gradients (6 atoms, 2,250 k-points): 23 s on 4 vCPUs (AMD EPYC).", "r²SCAN single point (6 atoms, 1,014 k-points): 17 s on 4 vCPUs (AMD EPYC).", "Together these used 6.1 vCPU-minutes."]}}